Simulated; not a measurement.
{"formula": "Hf2Pd8P", "space_group": "Immm", "property": "electric field gradients and quadrupole couplings", "method": {"name": "r²SCAN", "program": "dft", "known_error": "In our tests on 74 crystals, 83 quadrupole couplings of various elements lay typically 10% from the measured ones, and within 25% four times in five, though small ones can be far off."}, "notes": ["The gradients are for atoms at rest. Vzz is the tensor's principal value of largest size. A coupling is the size of eQVzz/h, for the isotope's tabulated quadrupole moment Q (Stone, IAEA, INDC(NDS)-0833, 2021). A site's number counts its element's sites in the structure's order.", "Spin–orbit coupling is left out, which can move the gradients at and beside Hf. In our tests it moved some heavy elements' by next to nothing, and Bi's in Bi₂Se₃ by over half."], "caution": "Some of these results are doubtful; see the notes after them.", "structure": {"cell": {"a": 4.597, "b": 5.633, "c": 13.456}, "sites": [["Hf", "4i", 0, 0, 0.188], ["Pd", "4g", 0, 0.255, 0], ["Pd", "4j", 0.5, 0, 0.3084], ["Pd", "8l", 0, 0.2565, 0.3708], ["P", "2c", 0.5, 0.5, 0]], "relaxed_in": "r²SCAN", "starting_structure": "a calculated one from the Alexandria database"}, "values": {"sites": {"Hf": {"Vzz_1e21_V_per_m2": -14.3, "asymmetry": 0.45, "Vzz_axis": "along a", "isotope": "177Hf", "quadrupole_coupling_size_MHz": 1167, "highest_NQR_line_MHz": 245}, "Pd1": {"Vzz_1e21_V_per_m2": null}, "Pd2": {"Vzz_1e21_V_per_m2": null}, "Pd3": {"Vzz_1e21_V_per_m2": null}, "P": {"Vzz_1e21_V_per_m2": 5.38, "asymmetry": 0.51}}}, "ground_state": {"method": "r²SCAN", "program": "dft", "energy_above_hull_meV_per_atom": 63, "magnetic_order": "none"}, "notes_on_the_results": {"notes": ["In 10²¹ V/m², Vzz comes out as +2.26 (asymmetry 0.93) at Pd1, +10.6 (asymmetry 0.50) at Pd2 and +3.45 (asymmetry 0.96) at Pd3. That isn't given as a value, since it's what is left of large parts that cancel, on which our codes have disagreed.", "At P, a coarser mesh of k-points may change the gradient by up to a quarter, or by 0.04 × 10²¹ V/m² where it is small.", "Where the asymmetry is near 1, Vzz's sign and axis say little."]}, "run_times": {"this_property": ["r²SCAN single point with electric field gradients (11 atoms, 1,125 k-points): 19 s on 16 vCPUs (Intel Xeon).", "r²SCAN single point with electric field gradients (11 atoms, 540 k-points): 61 s on 4 vCPUs (Intel Xeon).", "Together these used 9.1 vCPU-minutes."]}}